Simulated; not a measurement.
{"material": "amorphous Zr₀.₉La₀.₁O₁.₉₅ on GaN", "family": "amorphous insulators on GaN and silicon carbide", "design": {"channel": "GaN", "host": "Zr", "guest": "La", "share": 0.1, "nitrogen": 0}, "what": "one periodic stack of amorphous Zr₀.₉La₀.₁O₁.₉₅ and GaN(0001), with two interfaces", "formula": "Ga120La4Zr32H18N120O79", "method": "Quenched from the melt with the learned potential PET-MAD, and partly relaxed in r²SCAN with the channel's inner planes held. The barriers use this stack's line-up, HSE06 edges for the channel, and dielectric-dependent PBE0 edges for the vibrating glass. The channel is two mirrored halves, whose backs are capped with hydrogen and face each other across a gap.", "check_against_measurements": {"summary": "Barriers for holes were compared with 18 photoemission values from three groups, mostly of simple oxides on GaN. A change of insulator within one group's values was 0.63 eV off, against 1.03 eV for predicting no change, but among the metal oxides alone it was hardly better than predicting no change. Barriers for electrons failed the same check (1.6 eV off, no better than no change), and oxynitrides, the interface's own dipole and the other properties are unchecked.", "properties": {"barrier for holes": {"bar": "missed, with an error in a change of 0.63 eV, where 0.5 was allowed and predicting no change gives 1.03", "least_change_taken_as_resolved": "0.65 eV"}}, "failed": {"barrier for electrons": "an error in a change of 1.63 eV, against a bar of 0.50 and 1.60 for predicting no change"}}, "known_limit": "Against 12 measured cases on GaN and SiC, ten of this method's conduction edges were within about 0.8 eV, as often high as low. MgO's was about 3 eV too low, and that of an oxide of Al and Ti 1.5 eV too high. So a change in the barrier for electrons between insulators was no better than predicting none.", "caveats": ["By our own rule, a cell is partly crystallised if its cations' strongest Bragg peak is over half a perfect crystal's. Glassy ones have 0.15 to 0.4 of it, and some lie between.", "The hybrid's gaps of these glasses can miss those of real films by about 2 eV either way. Silica's is 9.9 eV against a measured 8.9 (Afanas'ev and Stesmans, 2000), and MgO's barriers on GaN are 2.3 eV for holes and 0.1 for electrons, against a measured 1.2 and 2.8 (Supardan and colleagues, 2019)."], "against_photoemission": "This very pair wasn't compared. In the check's ZrO₂ on GaN, the insulator's conduction edge over the channel's valence edge is 0.32 eV below one group's measured value, and the barrier for holes is 0.75 eV above one group's measured value. This design may miss by another amount.", "quench_ps": 13.8, "partly_crystallised": false, "strongest_bragg_peak_of_the_cations": 0.263, "barriers_ev": {"electrons": 1.191, "holes": 1.223}, "r2scan_gap_at_one_k_point_ev": 2.244, "largest_force_left_ev_angstrom": 0.048, "structure_from_learned_potential": {"lattice_angstrom": [[9.567, 5.524, 0.0], [-9.567, 5.524, 0.0], [0.0, 0.0, 45.378]], "sites_fractional": [["Ga", 0.0037, 0.5035, 0.6196], ["Ga", 0.1645, 0.836, 0.6185], ["Ga", 0.0046, 0.0057, 0.6154], ["Ga", 0.1727, 0.3407, 0.6163], ["Ga", 0.3354, 0.671, 0.6197], ["Ga", 0.3358, 0.1705, 0.618], ["Ga", 0.5072, 0.5059, 0.6151], ["Ga", 0.6743, 0.838, 0.6184], ["Ga", 0.5001, 0.0039, 0.6189], ["Ga", 0.6691, 0.335, 0.6178], ["Ga", 0.8362, 0.67, 0.6155], ["Ga", 0.8417, 0.1709, 0.6184], ["N", 0.1689, 0.6702, 0.605], ["N", 0.3325, 0.0009, 0.6044], ["N", 0.1723, 0.1732, 0.6032], ["N", 0.3392, 0.5083, 0.6038], ["N", 0.5023, 0.8369, 0.6055], ["N", 0.5042, 0.3358, 0.6034], ["N", 0.6717, 0.6724, 0.6024], ["N", 0.838, 0.0058, 0.6032], ["N", 0.6713, 0.1686, 0.6051], ["N", 0.8363, 0.5008, 0.6043], ["N", 0.002, 0.8373, 0.6028], ["N", 0.0048, 0.3396, 0.6038], ["Ga", 0.1669, 0.6669, 0.5617], ["Ga", 0.3331, 0.9998, 0.5614], ["Ga", 0.1679, 0.1677, 0.5605], ["Ga", 0.3339, 0.5016, 0.5608], ["Ga", 0.5001, 0.8336, 0.5619], ["Ga", 0.5006, 0.3331, 0.5607], ["Ga", 0.6675, 0.668, 0.5602], ["Ga", 0.8335, 0.0008, 0.5607], ["Ga", 0.6673, 0.1666, 0.5615], ["Ga", 0.834, 0.4996, 0.5611], ["Ga", 0.0007, 0.8339, 0.5603], ["Ga", 0.0002, 0.3342, 0.561], ["N", 0.0, 0.5, 0.547], ["N", 0.1667, 0.8333, 0.547], ["N", 0.0, 0.0, 0.547], ["N", 0.1667, 0.3333, 0.547], ["N", 0.3333, 0.6667, 0.547], ["N", 0.3333, 0.1667, 0.547], ["N", 0.5, 0.5, 0.547], ["N", 0.6667, 0.8333, 0.547], ["N", 0.5, 0.0, 0.547], ["N", 0.6667, 0.3333, 0.547], ["N", 0.8333, 0.6667, 0.547], ["N", 0.8333, 0.1667, 0.547], ["Ga", 0.0, 0.5, 0.5038], ["Ga", 0.1667, 0.8333, 0.5038], ["Ga", 0.0, 0.0, 0.5038], ["Ga", 0.1667, 0.3333, 0.5038], ["Ga", 0.3333, 0.6667, 0.5038], ["Ga", 0.3333, 0.1667, 0.5038], ["Ga", 0.5, 0.5, 0.5038], ["Ga", 0.6667, 0.8333, 0.5038], ["Ga", 0.5, 0.0, 0.5038], ["Ga", 0.6667, 0.3333, 0.5038], ["Ga", 0.8333, 0.6667, 0.5038], ["Ga", 0.8333, 0.1667, 0.5038], ["N", 0.1667, 0.6667, 0.4897], ["N", 0.3333, 1.0, 0.4897], ["N", 0.1667, 0.1667, 0.4897], ["N", 0.3333, 0.5, 0.4897], ["N", 0.5, 0.8333, 0.4897], ["N", 0.5, 0.3333, 0.4897], ["N", 0.6667, 0.6667, 0.4897], ["N", 0.8333, 1.0, 0.4897], ["N", 0.6667, 0.1667, 0.4897], ["N", 0.8333, 0.5, 0.4897], ["N", 0.0, 0.8333, 0.4897], ["N", 1.0, 0.3333, 0.4897], ["Ga", 0.1667, 0.6667, 0.4466], ["Ga", 0.3333, 1.0, 0.4466], ["Ga", 0.1667, 0.1667, 0.4466], ["Ga", 0.3333, 0.5, 0.4466], ["Ga", 0.5, 0.8333, 0.4466], ["Ga", 0.5, 0.3333, 0.4466], ["Ga", 0.6667, 0.6667, 0.4466], ["Ga", 0.8333, 1.0, 0.4466], ["Ga", 0.6667, 0.1667, 0.4466], ["Ga", 0.8333, 0.5, 0.4466], ["Ga", 0.0, 0.8333, 0.4466], ["Ga", 1.0, 0.3333, 0.4466], ["N", 0.0, 0.5, 0.4325], ["N", 0.1667, 0.8333, 0.4325], ["N", 0.0, 0.0, 0.4325], ["N", 0.1667, 0.3333, 0.4325], ["N", 0.3333, 0.6667, 0.4325], ["N", 0.3333, 0.1667, 0.4325], ["N", 0.5, 0.5, 0.4325], ["N", 0.6667, 0.8333, 0.4325], ["N", 0.5, 0.0, 0.4325], ["N", 0.6667, 0.3333, 0.4325], ["N", 0.8333, 0.6667, 0.4325], ["N", 0.8333, 0.1667, 0.4325], ["Ga", 0.0, 0.5, 0.3894], ["Ga", 0.1667, 0.8333, 0.3894], ["Ga", 0.0, 0.0, 0.3894], ["Ga", 0.1667, 0.3333, 0.3894], ["Ga", 0.3333, 0.6667, 0.3894], ["Ga", 0.3333, 0.1667, 0.3894], ["Ga", 0.5, 0.5, 0.3894], ["Ga", 0.6667, 0.8333, 0.3894], ["Ga", 0.5, 0.0, 0.3894], ["Ga", 0.6667, 0.3333, 0.3894], ["Ga", 0.8333, 0.6667, 0.3894], ["Ga", 0.8333, 0.1667, 0.3894], ["N", 0.1667, 0.6667, 0.3753], ["N", 0.3333, 1.0, 0.3753], ["N", 0.1667, 0.1667, 0.3753], ["N", 0.3333, 0.5, 0.3753], ["N", 0.5, 0.8333, 0.3753], ["N", 0.5, 0.3333, 0.3753], ["N", 0.6667, 0.6667, 0.3753], ["N", 0.8333, 1.0, 0.3753], ["N", 0.6667, 0.1667, 0.3753], ["N", 0.8333, 0.5, 0.3753], ["N", 0.0, 0.8333, 0.3753], ["N", 1.0, 0.3333, 0.3753], ["H", 0.3333, 1.0, 0.3528], ["H", 0.1667, 0.1667, 0.3528], ["H", 0.3333, 0.5, 0.3528], ["H", 0.5, 0.8333, 0.3528], ["H", 0.6667, 0.6667, 0.3528], ["H", 0.6667, 0.1667, 0.3528], ["H", 0.8333, 0.5, 0.3528], ["H", 0.0, 0.8333, 0.3528], ["H", 1.0, 0.3333, 0.3528], ["Ga", 0.0004, 0.5071, 0.9997], ["Ga", 0.1726, 0.8325, 0.001], ["Ga", 0.9968, 0.9953, 0.9998], ["Ga", 0.1659, 0.328, 0.0], ["Ga", 0.3333, 0.6669, 0.9999], ["Ga", 0.3367, 0.1632, 0.9996], ["Ga", 0.4988, 0.4963, 0.999], ["Ga", 0.6634, 0.8275, 0.0014], ["Ga", 0.499, 0.9951, 0.9987], ["Ga", 0.6668, 0.3329, 0.0003], ["Ga", 0.8248, 0.6584, 0.0016], ["Ga", 0.8295, 0.1609, 0.0009], ["N", 0.1688, 0.6661, 0.015], ["N", 0.3366, 0.9994, 0.0145], ["N", 0.1661, 0.1605, 0.0136], ["N", 0.3322, 0.4977, 0.0132], ["N", 0.4995, 0.8326, 0.0146], ["N", 0.5, 0.3326, 0.0142], ["N", 0.6612, 0.6613, 0.0151], ["N", 0.8316, 0.9957, 0.0148], ["N", 0.6637, 0.1639, 0.0135], ["N", 0.8312, 0.4964, 0.0152], ["N", 0.9988, 0.8273, 0.0129], ["N", 0.9988, 0.333, 0.0125], ["Ga", 0.1672, 0.6665, 0.0575], ["Ga", 0.3344, 0.0003, 0.0573], ["Ga", 0.1669, 0.1657, 0.0569], ["Ga", 0.3337, 0.5, 0.0567], ["Ga", 0.4998, 0.8337, 0.0573], ["Ga", 0.5001, 0.3337, 0.0571], ["Ga", 0.6655, 0.6656, 0.0577], ["Ga", 0.8333, 0.9994, 0.0575], ["Ga", 0.6658, 0.1661, 0.0569], ["Ga", 0.8332, 0.4992, 0.0576], ["Ga", 0.0001, 0.8327, 0.0568], ["Ga", 0.0001, 0.3338, 0.0565], ["N", 0.0, 0.5, 0.0713], ["N", 0.1667, 0.8333, 0.0713], ["N", 0.0, 0.0, 0.0713], ["N", 0.1667, 0.3333, 0.0713], ["N", 0.3333, 0.6667, 0.0713], ["N", 0.3333, 0.1667, 0.0713], ["N", 0.5, 0.5, 0.0713], ["N", 0.6667, 0.8333, 0.0713], ["N", 0.5, 0.0, 0.0713], ["N", 0.6667, 0.3333, 0.0713], ["N", 0.8333, 0.6667, 0.0713], ["N", 0.8333, 0.1667, 0.0713], ["Ga", 0.0, 0.5, 0.1145], ["Ga", 0.1667, 0.8333, 0.1145], ["Ga", 0.0, 0.0, 0.1145], ["Ga", 0.1667, 0.3333, 0.1145], ["Ga", 0.3333, 0.6667, 0.1145], ["Ga", 0.3333, 0.1667, 0.1145], ["Ga", 0.5, 0.5, 0.1145], ["Ga", 0.6667, 0.8333, 0.1145], ["Ga", 0.5, 0.0, 0.1145], ["Ga", 0.6667, 0.3333, 0.1145], ["Ga", 0.8333, 0.6667, 0.1145], ["Ga", 0.8333, 0.1667, 0.1145], ["N", 0.1667, 0.6667, 0.1286], ["N", 0.3333, 1.0, 0.1286], ["N", 0.1667, 0.1667, 0.1286], ["N", 0.3333, 0.5, 0.1286], ["N", 0.5, 0.8333, 0.1286], ["N", 0.5, 0.3333, 0.1286], ["N", 0.6667, 0.6667, 0.1286], ["N", 0.8333, 1.0, 0.1286], ["N", 0.6667, 0.1667, 0.1286], ["N", 0.8333, 0.5, 0.1286], ["N", 0.0, 0.8333, 0.1286], ["N", 1.0, 0.3333, 0.1286], ["Ga", 0.1667, 0.6667, 0.1717], ["Ga", 0.3333, 1.0, 0.1717], ["Ga", 0.1667, 0.1667, 0.1717], ["Ga", 0.3333, 0.5, 0.1717], ["Ga", 0.5, 0.8333, 0.1717], ["Ga", 0.5, 0.3333, 0.1717], ["Ga", 0.6667, 0.6667, 0.1717], ["Ga", 0.8333, 1.0, 0.1717], ["Ga", 0.6667, 0.1667, 0.1717], ["Ga", 0.8333, 0.5, 0.1717], ["Ga", 0.0, 0.8333, 0.1717], ["Ga", 1.0, 0.3333, 0.1717], ["N", 0.0, 0.5, 0.1858], ["N", 0.1667, 0.8333, 0.1858], ["N", 0.0, 0.0, 0.1858], ["N", 0.1667, 0.3333, 0.1858], ["N", 0.3333, 0.6667, 0.1858], ["N", 0.3333, 0.1667, 0.1858], ["N", 0.5, 0.5, 0.1858], ["N", 0.6667, 0.8333, 0.1858], ["N", 0.5, 0.0, 0.1858], ["N", 0.6667, 0.3333, 0.1858], ["N", 0.8333, 0.6667, 0.1858], ["N", 0.8333, 0.1667, 0.1858], ["Ga", 0.0, 0.5, 0.2289], ["Ga", 0.1667, 0.8333, 0.2289], ["Ga", 0.0, 0.0, 0.2289], ["Ga", 0.1667, 0.3333, 0.2289], ["Ga", 0.3333, 0.6667, 0.2289], ["Ga", 0.3333, 0.1667, 0.2289], ["Ga", 0.5, 0.5, 0.2289], ["Ga", 0.6667, 0.8333, 0.2289], ["Ga", 0.5, 0.0, 0.2289], ["Ga", 0.6667, 0.3333, 0.2289], ["Ga", 0.8333, 0.6667, 0.2289], ["Ga", 0.8333, 0.1667, 0.2289], ["N", 0.1667, 0.6667, 0.243], ["N", 0.3333, 1.0, 0.243], ["N", 0.1667, 0.1667, 0.243], ["N", 0.3333, 0.5, 0.243], ["N", 0.5, 0.8333, 0.243], ["N", 0.5, 0.3333, 0.243], ["N", 0.6667, 0.6667, 0.243], ["N", 0.8333, 1.0, 0.243], ["N", 0.6667, 0.1667, 0.243], ["N", 0.8333, 0.5, 0.243], ["N", 0.0, 0.8333, 0.243], ["N", 1.0, 0.3333, 0.243], ["H", 0.3333, 1.0, 0.2655], ["H", 0.1667, 0.1667, 0.2655], ["H", 0.3333, 0.5, 0.2655], ["H", 0.5, 0.8333, 0.2655], ["H", 0.6667, 0.6667, 0.2655], ["H", 0.6667, 0.1667, 0.2655], ["H", 0.8333, 0.5, 0.2655], ["H", 0.0, 0.8333, 0.2655], ["H", 1.0, 0.3333, 0.2655], ["O", 0.4951, 0.9919, 0.9568], ["O", 0.3667, 0.7131, 0.9043], ["O", 0.8499, 0.5772, 0.9026], ["Zr", 0.5028, 0.7355, 0.8138], ["La", 0.2911, 0.527, 0.8678], ["Zr", 0.3219, 0.8373, 0.9281], ["O", 0.7653, 0.7055, 0.7082], ["O", 0.6076, 0.2968, 0.8017], ["Zr", 0.5598, 0.1009, 0.8163], ["O", 0.0239, 0.0162, 0.6562], ["O", 0.4048, 0.0244, 0.9039], ["O", 0.8475, 0.9092, 0.8456], ["Zr", 0.6922, 0.5239, 0.6855], ["Zr", 0.3143, 0.2971, 0.9348], ["O", 0.6022, 0.1817, 0.8583], ["O", 0.7924, 0.2213, 0.8173], ["O", 0.8381, 0.6711, 0.6563], ["Zr", 0.819, 0.4118, 0.7983], ["O", 0.1151, 0.5491, 0.7183], ["O", 0.1979, 0.8447, 0.9605], ["O", 0.9485, 0.1836, 0.8526], ["O", 0.3526, 0.6924, 0.9596], ["O", 0.6599, 0.7585, 0.7886], ["O", 0.3333, 0.8456, 0.712], ["Zr", 0.0227, 0.0682, 0.8783], ["O", 0.5136, 0.7306, 0.8577], ["O", 0.8178, 0.1404, 0.9602], ["La", 0.9878, 0.3564, 0.9354], ["Zr", 0.9576, 0.9917, 0.7541], ["Zr", 0.6447, 0.6948, 0.7447], ["O", 0.3241, 0.6707, 0.6619], ["O", 0.8116, 0.4702, 0.7074], ["O", 0.8373, 0.3189, 0.7596], ["O", 0.1839, 0.6481, 0.8465], ["O", 0.9641, 0.9664, 0.9595], ["O", 0.9546, 0.1471, 0.9092], ["Zr", 0.1679, 0.714, 0.8068], ["Zr", 0.1757, 0.6934, 0.6862], ["Zr", 0.374, 0.4649, 0.6851], ["O", 0.5011, 0.3912, 0.7049], ["O", 0.1924, 0.3507, 0.657], ["O", 0.1404, 0.7647, 0.9011], ["Zr", 0.8143, 0.9821, 0.9363], ["O", 0.005, 0.5029, 0.6609], ["La", 0.9926, 0.7827, 0.9365], ["O", 0.0082, 0.7399, 0.8301], ["O", 0.9017, 0.8862, 0.9004], ["O", 0.6731, 0.3345, 0.6602], ["O", 0.6196, 0.6145, 0.9062], ["O", 0.6853, 0.6353, 0.8386], ["O", 0.5264, 0.5161, 0.6556], ["O", 0.86, 0.4543, 0.8434], ["Zr", 0.212, 0.0634, 0.8053], ["O", 0.1773, 0.0996, 0.8472], ["O", 0.2304, 0.2886, 0.7078], ["O", 0.9677, 0.0052, 0.7092], ["Zr", 0.4898, 0.1727, 0.6844], ["O", 0.8767, 0.1054, 0.7722], ["O", 0.8638, 0.7911, 0.7614], ["O", 0.4035, 0.5248, 0.8178], ["O", 0.6507, 0.8683, 0.9074], ["O", 0.0843, 0.8236, 0.7138], ["Zr", 0.5622, 0.1662, 0.9313], ["O", 0.0429, 0.5365, 0.7851], ["Zr", 0.0453, 0.1848, 0.6831], ["Zr", 0.5368, 0.4463, 0.8115], ["Zr", 0.847, 0.0614, 0.8174], ["Zr", 0.0089, 0.6174, 0.8718], ["O", 0.1959, 0.3618, 0.7598], ["O", 0.4931, 0.4892, 0.957], ["O", 0.5089, 0.3052, 0.9099], ["O", 0.6542, 0.812, 0.9609], ["Zr", 0.4889, 0.6697, 0.9322], ["Zr", 0.8555, 0.3394, 0.6874], ["O", 0.3376, 0.467, 0.9115], ["O", 0.4927, 0.0192, 0.6595], ["O", 0.3666, 0.1767, 0.9594], ["O", 0.0024, 0.5359, 0.9601], ["Zr", 0.3403, 0.3054, 0.7479], ["O", 0.3577, 0.1817, 0.6579], ["O", 0.5151, 0.4906, 0.762], ["O", 0.1248, 0.8126, 0.6588], ["O", 0.3519, 0.2541, 0.7914], ["O", 0.8849, 0.1967, 0.6587], ["O", 0.1694, 0.0769, 0.7552], ["O", 0.9924, 0.9874, 0.8008], ["O", 0.2027, 0.8889, 0.7819], ["Zr", 0.0547, 0.4115, 0.7502], ["O", 0.6851, 0.9041, 0.7354], ["O", 0.762, 0.5571, 0.793], ["O", 0.6676, 0.3375, 0.9589], ["O", 0.0142, 0.4415, 0.8851], ["O", 0.3555, 0.7563, 0.7942], ["Zr", 0.385, 0.1632, 0.8706], ["O", 0.6943, 0.8521, 0.6576], ["Zr", 0.2552, 0.9393, 0.7384], ["Zr", 0.9598, 0.8421, 0.6833], ["Zr", 0.8468, 0.7544, 0.8103], ["O", 0.3854, 0.1314, 0.724], ["O", 0.4775, 0.6307, 0.7125], ["Zr", 0.7127, 0.1075, 0.7472], ["O", 0.1675, 0.3097, 0.9593], ["O", 0.6369, 0.9595, 0.8207], ["O", 0.7893, 0.6318, 0.9613], ["O", 0.5495, 0.0554, 0.7703], ["O", 0.9579, 0.2642, 0.714], ["O", 0.3599, 0.0379, 0.8299], ["O", 0.7464, 0.2405, 0.9083], ["La", 0.5553, 0.8675, 0.6892], ["Zr", 0.6969, 0.7655, 0.8754], ["O", 0.6678, 0.1538, 0.7061], ["Zr", 0.8182, 0.2768, 0.8657], ["Zr", 0.6769, 0.4938, 0.9296], ["O", 0.4583, 0.3383, 0.8493], ["O", 0.221, 0.1591, 0.9001]]}, "structure_after_r2scan": {"lattice_angstrom": [[9.567, 5.524, 0.0], [-9.567, 5.524, 0.0], [0.0, 0.0, 45.378]], "sites_fractional": [["Ga", 0.0014, 0.5018, 0.6197], ["Ga", 0.1624, 0.8346, 0.6188], ["Ga", 0.003, 0.0047, 0.6157], ["Ga", 0.1705, 0.3395, 0.6165], ["Ga", 0.3335, 0.6693, 0.6202], ["Ga", 0.3338, 0.1695, 0.6181], ["Ga", 0.5049, 0.5047, 0.6156], ["Ga", 0.6723, 0.8372, 0.6189], ["Ga", 0.4977, 0.0026, 0.6191], ["Ga", 0.6668, 0.3339, 0.6181], ["Ga", 0.8341, 0.6686, 0.616], ["Ga", 0.8394, 0.1695, 0.6186], ["N", 0.1674, 0.6687, 0.6053], ["N", 0.3304, 1.0, 0.6045], ["N", 0.1704, 0.1723, 0.6033], ["N", 0.3374, 0.5071, 0.604], ["N", 0.5004, 0.8357, 0.6057], ["N", 0.5025, 0.3351, 0.6036], ["N", 0.6698, 0.6713, 0.6028], ["N", 0.8362, 0.0046, 0.6034], ["N", 0.6692, 0.1676, 0.6053], ["N", 0.8345, 0.4999, 0.6045], ["N", 0.9999, 0.836, 0.6031], ["N", 0.0028, 0.3383, 0.6039], ["Ga", 0.1669, 0.6668, 0.5618], ["Ga", 0.3328, 0.9997, 0.5614], ["Ga", 0.1677, 0.1676, 0.5606], ["Ga", 0.3338, 0.5016, 0.5609], ["Ga", 0.4998, 0.8334, 0.5621], ["Ga", 0.5004, 0.3332, 0.5608], ["Ga", 0.6673, 0.668, 0.5605], ["Ga", 0.8332, 0.0006, 0.5609], ["Ga", 0.6671, 0.1665, 0.5617], ["Ga", 0.8337, 0.4995, 0.5612], ["Ga", 0.0004, 0.8337, 0.5605], ["Ga", 0.0, 0.3341, 0.5611], ["N", 0.0, 0.5, 0.547], ["N", 0.1667, 0.8333, 0.547], ["N", 0.0, 0.0, 0.547], ["N", 0.1667, 0.3333, 0.547], ["N", 0.3333, 0.6667, 0.547], ["N", 0.3333, 0.1667, 0.547], ["N", 0.5, 0.5, 0.547], ["N", 0.6667, 0.8333, 0.547], ["N", 0.5, 0.0, 0.547], ["N", 0.6667, 0.3333, 0.547], ["N", 0.8333, 0.6667, 0.547], ["N", 0.8333, 0.1667, 0.547], ["Ga", 0.0, 0.5, 0.5038], ["Ga", 0.1667, 0.8333, 0.5038], ["Ga", 0.0, 0.0, 0.5038], ["Ga", 0.1667, 0.3333, 0.5038], ["Ga", 0.3333, 0.6667, 0.5038], ["Ga", 0.3333, 0.1667, 0.5038], ["Ga", 0.5, 0.5, 0.5038], ["Ga", 0.6667, 0.8333, 0.5038], ["Ga", 0.5, 0.0, 0.5038], ["Ga", 0.6667, 0.3333, 0.5038], ["Ga", 0.8333, 0.6667, 0.5038], ["Ga", 0.8333, 0.1667, 0.5038], ["N", 0.1667, 0.6667, 0.4897], ["N", 0.3333, 1.0, 0.4897], ["N", 0.1667, 0.1667, 0.4897], ["N", 0.3333, 0.5, 0.4897], ["N", 0.5, 0.8333, 0.4897], ["N", 0.5, 0.3333, 0.4897], ["N", 0.6667, 0.6667, 0.4897], ["N", 0.8333, 1.0, 0.4897], ["N", 0.6667, 0.1667, 0.4897], ["N", 0.8333, 0.5, 0.4897], ["N", 0.0, 0.8333, 0.4897], ["N", 1.0, 0.3333, 0.4897], ["Ga", 0.1667, 0.6667, 0.4466], ["Ga", 0.3333, 1.0, 0.4466], ["Ga", 0.1667, 0.1667, 0.4466], ["Ga", 0.3333, 0.5, 0.4466], ["Ga", 0.5, 0.8333, 0.4466], ["Ga", 0.5, 0.3333, 0.4466], ["Ga", 0.6667, 0.6667, 0.4466], ["Ga", 0.8333, 1.0, 0.4466], ["Ga", 0.6667, 0.1667, 0.4466], ["Ga", 0.8333, 0.5, 0.4466], ["Ga", 0.0, 0.8333, 0.4466], ["Ga", 1.0, 0.3333, 0.4466], ["N", 0.0, 0.5, 0.4325], ["N", 0.1667, 0.8333, 0.4325], ["N", 0.0, 0.0, 0.4325], ["N", 0.1667, 0.3333, 0.4325], ["N", 0.3333, 0.6667, 0.4325], ["N", 0.3333, 0.1667, 0.4325], ["N", 0.5, 0.5, 0.4325], ["N", 0.6667, 0.8333, 0.4325], ["N", 0.5, 0.0, 0.4325], ["N", 0.6667, 0.3333, 0.4325], ["N", 0.8333, 0.6667, 0.4325], ["N", 0.8333, 0.1667, 0.4325], ["Ga", 0.0, 0.5, 0.3894], ["Ga", 0.1667, 0.8333, 0.3894], ["Ga", 0.0, 0.0, 0.3894], ["Ga", 0.1667, 0.3333, 0.3894], ["Ga", 0.3333, 0.6667, 0.3894], ["Ga", 0.3333, 0.1667, 0.3894], ["Ga", 0.5, 0.5, 0.3894], ["Ga", 0.6667, 0.8333, 0.3894], ["Ga", 0.5, 0.0, 0.3894], ["Ga", 0.6667, 0.3333, 0.3894], ["Ga", 0.8333, 0.6667, 0.3894], ["Ga", 0.8333, 0.1667, 0.3894], ["N", 0.1667, 0.6667, 0.3753], ["N", 0.3333, 1.0, 0.3753], ["N", 0.1667, 0.1667, 0.3753], ["N", 0.3333, 0.5, 0.3753], ["N", 0.5, 0.8333, 0.3753], ["N", 0.5, 0.3333, 0.3753], ["N", 0.6667, 0.6667, 0.3753], ["N", 0.8333, 1.0, 0.3753], ["N", 0.6667, 0.1667, 0.3753], ["N", 0.8333, 0.5, 0.3753], ["N", 0.0, 0.8333, 0.3753], ["N", 1.0, 0.3333, 0.3753], ["H", 0.3333, 1.0, 0.3528], ["H", 0.1667, 0.1667, 0.3528], ["H", 0.3333, 0.5, 0.3528], ["H", 0.5, 0.8333, 0.3528], ["H", 0.6667, 0.6667, 0.3528], ["H", 0.6667, 0.1667, 0.3528], ["H", 0.8333, 0.5, 0.3528], ["H", 0.0, 0.8333, 0.3528], ["H", 1.0, 0.3333, 0.3528], ["Ga", 0.9997, 0.5058, 0.0], ["Ga", 0.1715, 0.8321, 0.0011], ["Ga", 0.9956, 0.9948, 0.0001], ["Ga", 0.1655, 0.3279, 0.0002], ["Ga", 0.3328, 0.6671, 0.0001], ["Ga", 0.3351, 0.1633, 0.9998], ["Ga", 0.4981, 0.4963, 0.999], ["Ga", 0.6627, 0.8277, 0.0014], ["Ga", 0.4983, 0.9958, 0.9987], ["Ga", 0.6658, 0.3325, 0.0002], ["Ga", 0.8239, 0.6577, 0.0017], ["Ga", 0.8292, 0.1609, 0.001], ["N", 0.1683, 0.6659, 0.0151], ["N", 0.3357, 0.9992, 0.0145], ["N", 0.165, 0.1602, 0.0138], ["N", 0.332, 0.4979, 0.0133], ["N", 0.4992, 0.8334, 0.0146], ["N", 0.4996, 0.3327, 0.0142], ["N", 0.6607, 0.6613, 0.0151], ["N", 0.8307, 0.9955, 0.015], ["N", 0.6633, 0.1639, 0.0135], ["N", 0.8302, 0.4958, 0.0152], ["N", 0.9979, 0.8267, 0.0131], ["N", 0.9985, 0.3324, 0.0129], ["Ga", 0.1671, 0.6665, 0.0575], ["Ga", 0.3343, 0.0004, 0.0572], ["Ga", 0.1667, 0.1657, 0.0569], ["Ga", 0.3336, 0.5001, 0.0566], ["Ga", 0.4998, 0.8339, 0.0572], ["Ga", 0.5002, 0.3338, 0.057], ["Ga", 0.6654, 0.6656, 0.0576], ["Ga", 0.8331, 0.9994, 0.0575], ["Ga", 0.6656, 0.1661, 0.0568], ["Ga", 0.8329, 0.4991, 0.0576], ["Ga", 0.9999, 0.8325, 0.0568], ["Ga", 0.0, 0.3336, 0.0565], ["N", 0.0, 0.5, 0.0713], ["N", 0.1667, 0.8333, 0.0713], ["N", 0.0, 0.0, 0.0713], ["N", 0.1667, 0.3333, 0.0713], ["N", 0.3333, 0.6667, 0.0713], ["N", 0.3333, 0.1667, 0.0713], ["N", 0.5, 0.5, 0.0713], ["N", 0.6667, 0.8333, 0.0713], ["N", 0.5, 0.0, 0.0713], ["N", 0.6667, 0.3333, 0.0713], ["N", 0.8333, 0.6667, 0.0713], ["N", 0.8333, 0.1667, 0.0713], ["Ga", 0.0, 0.5, 0.1145], ["Ga", 0.1667, 0.8333, 0.1145], ["Ga", 0.0, 0.0, 0.1145], ["Ga", 0.1667, 0.3333, 0.1145], ["Ga", 0.3333, 0.6667, 0.1145], ["Ga", 0.3333, 0.1667, 0.1145], ["Ga", 0.5, 0.5, 0.1145], ["Ga", 0.6667, 0.8333, 0.1145], ["Ga", 0.5, 0.0, 0.1145], ["Ga", 0.6667, 0.3333, 0.1145], ["Ga", 0.8333, 0.6667, 0.1145], ["Ga", 0.8333, 0.1667, 0.1145], ["N", 0.1667, 0.6667, 0.1286], ["N", 0.3333, 1.0, 0.1286], ["N", 0.1667, 0.1667, 0.1286], ["N", 0.3333, 0.5, 0.1286], ["N", 0.5, 0.8333, 0.1286], ["N", 0.5, 0.3333, 0.1286], ["N", 0.6667, 0.6667, 0.1286], ["N", 0.8333, 1.0, 0.1286], ["N", 0.6667, 0.1667, 0.1286], ["N", 0.8333, 0.5, 0.1286], ["N", 0.0, 0.8333, 0.1286], ["N", 1.0, 0.3333, 0.1286], ["Ga", 0.1667, 0.6667, 0.1717], ["Ga", 0.3333, 1.0, 0.1717], ["Ga", 0.1667, 0.1667, 0.1717], ["Ga", 0.3333, 0.5, 0.1717], ["Ga", 0.5, 0.8333, 0.1717], ["Ga", 0.5, 0.3333, 0.1717], ["Ga", 0.6667, 0.6667, 0.1717], ["Ga", 0.8333, 1.0, 0.1717], ["Ga", 0.6667, 0.1667, 0.1717], ["Ga", 0.8333, 0.5, 0.1717], ["Ga", 0.0, 0.8333, 0.1717], ["Ga", 1.0, 0.3333, 0.1717], ["N", 0.0, 0.5, 0.1858], ["N", 0.1667, 0.8333, 0.1858], ["N", 0.0, 0.0, 0.1858], ["N", 0.1667, 0.3333, 0.1858], ["N", 0.3333, 0.6667, 0.1858], ["N", 0.3333, 0.1667, 0.1858], ["N", 0.5, 0.5, 0.1858], ["N", 0.6667, 0.8333, 0.1858], ["N", 0.5, 0.0, 0.1858], ["N", 0.6667, 0.3333, 0.1858], ["N", 0.8333, 0.6667, 0.1858], ["N", 0.8333, 0.1667, 0.1858], ["Ga", 0.0, 0.5, 0.2289], ["Ga", 0.1667, 0.8333, 0.2289], ["Ga", 0.0, 0.0, 0.2289], ["Ga", 0.1667, 0.3333, 0.2289], ["Ga", 0.3333, 0.6667, 0.2289], ["Ga", 0.3333, 0.1667, 0.2289], ["Ga", 0.5, 0.5, 0.2289], ["Ga", 0.6667, 0.8333, 0.2289], ["Ga", 0.5, 0.0, 0.2289], ["Ga", 0.6667, 0.3333, 0.2289], ["Ga", 0.8333, 0.6667, 0.2289], ["Ga", 0.8333, 0.1667, 0.2289], ["N", 0.1667, 0.6667, 0.243], ["N", 0.3333, 1.0, 0.243], ["N", 0.1667, 0.1667, 0.243], ["N", 0.3333, 0.5, 0.243], ["N", 0.5, 0.8333, 0.243], ["N", 0.5, 0.3333, 0.243], ["N", 0.6667, 0.6667, 0.243], ["N", 0.8333, 1.0, 0.243], ["N", 0.6667, 0.1667, 0.243], ["N", 0.8333, 0.5, 0.243], ["N", 0.0, 0.8333, 0.243], ["N", 1.0, 0.3333, 0.243], ["H", 0.3333, 1.0, 0.2655], ["H", 0.1667, 0.1667, 0.2655], ["H", 0.3333, 0.5, 0.2655], ["H", 0.5, 0.8333, 0.2655], ["H", 0.6667, 0.6667, 0.2655], ["H", 0.6667, 0.1667, 0.2655], ["H", 0.8333, 0.5, 0.2655], ["H", 0.0, 0.8333, 0.2655], ["H", 1.0, 0.3333, 0.2655], ["O", 0.4937, 0.9944, 0.957], ["O", 0.3643, 0.7134, 0.9047], ["O", 0.8468, 0.5754, 0.903], ["Zr", 0.5005, 0.7386, 0.8146], ["La", 0.2871, 0.5259, 0.8674], ["Zr", 0.3182, 0.8375, 0.9279], ["O", 0.7595, 0.7022, 0.7085], ["O", 0.6036, 0.2969, 0.8031], ["Zr", 0.5547, 0.0989, 0.8166], ["O", 0.0185, 0.0144, 0.6564], ["O", 0.4001, 0.0243, 0.9041], ["O", 0.8444, 0.9096, 0.8456], ["Zr", 0.6838, 0.5204, 0.6858], ["Zr", 0.3113, 0.2964, 0.9345], ["O", 0.5963, 0.1804, 0.8586], ["O", 0.7895, 0.222, 0.8178], ["O", 0.8314, 0.6676, 0.6567], ["Zr", 0.8137, 0.4115, 0.7986], ["O", 0.1072, 0.5461, 0.7183], ["O", 0.1941, 0.843, 0.9607], ["O", 0.9453, 0.1823, 0.853], ["O", 0.3511, 0.6914, 0.9598], ["O", 0.6553, 0.7581, 0.789], ["O", 0.3251, 0.8415, 0.7122], ["Zr", 0.0208, 0.0675, 0.8781], ["O", 0.5108, 0.7298, 0.8584], ["O", 0.8188, 0.1402, 0.9604], ["La", 0.9895, 0.3566, 0.9349], ["Zr", 0.951, 0.9915, 0.7541], ["Zr", 0.6402, 0.6938, 0.7452], ["O", 0.32, 0.6645, 0.6626], ["O", 0.8024, 0.4651, 0.7077], ["O", 0.8323, 0.3189, 0.7599], ["O", 0.1787, 0.647, 0.8466], ["O", 0.9598, 0.9636, 0.9601], ["O", 0.9567, 0.146, 0.9099], ["Zr", 0.1633, 0.7142, 0.8071], ["Zr", 0.1695, 0.6895, 0.6861], ["Zr", 0.3661, 0.4667, 0.6853], ["O", 0.4934, 0.3924, 0.7057], ["O", 0.1869, 0.3487, 0.6571], ["O", 0.1363, 0.7617, 0.9014], ["Zr", 0.8128, 0.9813, 0.9363], ["O", 0.9998, 0.5008, 0.661], ["La", 0.9892, 0.7816, 0.9365], ["O", 0.0048, 0.7404, 0.8304], ["O", 0.8992, 0.8853, 0.9005], ["O", 0.6674, 0.3326, 0.6604], ["O", 0.6175, 0.6145, 0.9065], ["O", 0.682, 0.6357, 0.8388], ["O", 0.5193, 0.5138, 0.6561], ["O", 0.8526, 0.4534, 0.8439], ["Zr", 0.2073, 0.0628, 0.8049], ["O", 0.1739, 0.0976, 0.8469], ["O", 0.2235, 0.2907, 0.7081], ["O", 0.9646, 0.0043, 0.7093], ["Zr", 0.4841, 0.1678, 0.6842], ["O", 0.8755, 0.1098, 0.7723], ["O", 0.8582, 0.7908, 0.7616], ["O", 0.4001, 0.5276, 0.8184], ["O", 0.6488, 0.8677, 0.9076], ["O", 0.0751, 0.8188, 0.7137], ["Zr", 0.5615, 0.1651, 0.9306], ["O", 0.0405, 0.5335, 0.7859], ["Zr", 0.0399, 0.183, 0.6833], ["Zr", 0.5316, 0.4465, 0.8116], ["Zr", 0.8434, 0.0623, 0.8176], ["Zr", 0.0044, 0.6167, 0.8717], ["O", 0.1917, 0.3615, 0.7605], ["O", 0.4911, 0.4889, 0.9571], ["O", 0.506, 0.3046, 0.9103], ["O", 0.6523, 0.8118, 0.9611], ["Zr", 0.4863, 0.6697, 0.932], ["Zr", 0.8497, 0.3379, 0.6875], ["O", 0.3325, 0.4668, 0.9117], ["O", 0.487, 0.0141, 0.6597], ["O", 0.359, 0.1759, 0.9598], ["O", 0.0, 0.5311, 0.9606], ["Zr", 0.3354, 0.3058, 0.7479], ["O", 0.3529, 0.1795, 0.658], ["O", 0.5094, 0.491, 0.7628], ["O", 0.1209, 0.8101, 0.6589], ["O", 0.3481, 0.2543, 0.7914], ["O", 0.8792, 0.195, 0.659], ["O", 0.164, 0.0769, 0.7552], ["O", 0.9871, 0.9865, 0.8006], ["O", 0.1949, 0.8867, 0.7815], ["Zr", 0.0492, 0.4098, 0.7507], ["O", 0.6853, 0.9059, 0.736], ["O", 0.7572, 0.5568, 0.7933], ["O", 0.6635, 0.334, 0.9589], ["O", 0.0103, 0.4406, 0.8849], ["O", 0.3559, 0.7674, 0.7963], ["Zr", 0.3817, 0.1636, 0.8703], ["O", 0.6899, 0.8498, 0.6583], ["Zr", 0.2461, 0.9369, 0.738], ["Zr", 0.9524, 0.8395, 0.6834], ["Zr", 0.8426, 0.7546, 0.8102], ["O", 0.3792, 0.1279, 0.7234], ["O", 0.4721, 0.6318, 0.7131], ["Zr", 0.7105, 0.1093, 0.747], ["O", 0.1667, 0.3096, 0.9596], ["O", 0.6342, 0.9605, 0.8221], ["O", 0.788, 0.6289, 0.9615], ["O", 0.5503, 0.059, 0.7709], ["O", 0.9504, 0.2612, 0.7144], ["O", 0.3552, 0.0371, 0.8295], ["O", 0.7461, 0.2366, 0.9083], ["La", 0.5502, 0.865, 0.69], ["Zr", 0.6955, 0.765, 0.8755], ["O", 0.662, 0.1532, 0.7062], ["Zr", 0.8145, 0.2763, 0.8656], ["Zr", 0.6737, 0.4925, 0.9297], ["O", 0.4525, 0.3396, 0.8495], ["O", 0.2187, 0.1588, 0.8999]]}, "definitions": "The barrier for holes is the channel's valence edge less the insulator's, and that for electrons is the insulator's conduction edge less the channel's. By our own rule, the glass's valence edge passes over one filled level for every 20 anions, which in oxides usually puts it 0.2 to 0.7 eV under the highest, and with nitrogen can put it further. Its conduction edge passes over up to as many empty levels that are spread over fewer than ten atoms.", "run_times": ["r²SCAN and HSE06 on the channel's crystal (4 atoms): 11 s on 16 vCPUs (Intel Xeon).", "melt, quench and vibrations of the glass with PET-MAD, 6 runs (103 atoms): 1,222 to 3,414 s each on 4 vCPUs (AMD EPYC, Intel Xeon).", "r²SCAN relaxation of the glass in the DFT code, 6 runs (103 atoms): 112 to 885 s each on 16 vCPUs (AMD EPYC, Intel Xeon).", "levels of the glass in the DFT code, once with HSE06 and twice with dielectric-dependent PBE0, 6 runs (103 atoms): 249 to 346 s each on 16 vCPUs (AMD EPYC, Intel Xeon).", "melt and quench of the insulator on the channel with PET-MAD, 10 runs (283 atoms): 774 to 5,680 s each on 16 vCPUs (AMD EPYC, Intel Xeon).", "r²SCAN relaxation of the stack in the DFT code, 10 runs (373 atoms): 333 to 715 s each on 16 vCPUs (AMD EPYC, Intel Xeon)."]}